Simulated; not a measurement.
{"step": "RuO4* → RuO3* + O*", "covered_by": "NH*, 6 in the cell, or 5.9 a nm²", "face": "Ru(0001)", "about": "Part of a network of reactions for the thermal atomic layer deposition of Ru on itself. The slab was cut from the crystal at rev-vdW-DF2's lattice (a = 2.711, c = 4.276 Å), and is 6.4 Å thick, with its lowest 50% of atoms held. In rev-vdW-DF2's tests of this slab with Cl, CO and an adatom, a finer k-mesh than the energies' moved an energy of adsorption by up to 0.01 eV (0.5%), a wider cell (where the site was the same) by 0.01 eV (0.6%), and more held layers by 0.07 eV (3.3%), where the percentages are of those energies' mean size.", "method": "Plane-wave PAW DFT in our DFT code. rev-vdW-DF2 made the structures and vibrations, from starts that learned potentials proposed, and r²SCAN+rVV10, optB88-vdW and RPBE are single points on those structures. optB88-vdW is close kin to rev-vdW-DF2, so their agreement shows little. RPBE has no dispersion, so it binds large fragments too weakly, to the slab and to each other. A star marks what is adsorbed. Energies are electronic, with no zero-point energy unless they say so. PET-MAD ran with D3 dispersion. The slab is Ru64, with its lowest 32 atoms held, in a cell of 1.02 nm² by 22.5 Å, with a dipole correction. Its k-mesh is 2×2 shifted for structures and 3×3 shifted for energies, which are extrapolated from a Gaussian smearing of 0.2 eV. Each energy had a search for lower electronic states. rev-vdW-DF2's also tested for a magnet, and the other methods have spin only where it found one. In a bond or a structure the slab's atoms are marked (s) and the layer's (l), and z is from the slab's highest atom under the layer alone. Atoms count as bonded within 1.22 times the sum of their covalent radii plus 0.1 Å, and hollows of different stacking aren't told apart. Wavenumbers are with the slab held still, so by the reduced mass the stretch of a bond to one of its atoms is too low, by up to about half where that atom is much the lighter. The layer is held still too, so the stretch of a heavy atom's bond to one of its light atoms can be several times too low. The layer's copies are spectators, and whatever the equation names is added to them. Every structure has that same count, which stay whole on the slab but are arranged anew, and its energy is taken against the layer alone, as its own search arranged it, which needn't be the lowest way. What is added can squeeze the spectators into the rest of a small cell, which can cost more than on a wide face at this coverage. Only a metal atom that is added, bare or in a complex, may bond to spectators, and not if one of its ligands is their like. Any other bond to one counts as another species, and so as another step. Whether such a layer would form, or last at a process's temperature, isn't tested here. Each reactant and product is at its lowest found, in a cell of its own with the whole layer. But RuO4* was sought by landing the free molecule, so a lower form may lie behind a barrier. A path may pass through such a form, and the values still count from the given one.", "the_layer_alone_in_rev-vdW-DF2": {"copies_by_their_bonds": {"N to 3 Ru": 6}}, "search": "The learned potential PET-MAD began 18 scans and 40 guesses with the bonds half made, tried tops in 64 further arrangements of the spectators, and refined the lowest. DFT tried 3 of its lowest paths, and a lower one may exist. Moves between sites, of the spectators too, are taken to be faster than the step.", "known_errors": ["Against 15 barriers of small molecules on Ru, Rh, Ir and NiAl, derived from measurements (three are those of functionals that match molecular beams, one of them RPBE), the mean absolute error was 0.41 eV (46% of the mean size) in rev-vdW-DF2, 0.50 (55%) in r²SCAN+rVV10, 0.35 (39%) in optB88-vdW and 0.16 (18%) in RPBE. On average rev-vdW-DF2 put the 7 from the gas 0.56 eV (77%) too low, the 5 splittings on the surface 0.29 eV (31%) too low and the 3 recombinations 0.28 eV (22%) too high. In rev-vdW-DF2, 29 differences between them of over 0.2 eV (0.87 on average) were 58% off, and 86% had the right sign. So rev-vdW-DF2 missed our pass mark (0.2 eV and 25%, with differences under 50% off and 85% right in sign). RPBE met it. Trends between faces are barely tested. No measured case had a halogen, a precursor or a large ligand, or was on Mo or a silicide.", "In all 26 whole reactions that were checked against tabulated enthalpies (of metal halides, carbonyls and RuO₄), all four methods put the way from the gaseous precursor to the film too far uphill, by a mean 1.6 to 1.9 eV a molecule (47% to 57% of the mean size). Their spread doesn't show this error, and how it's shared among the steps is unknown.", "That check is of clean faces. Among spectators only two values were checked, water's binding among O on Ru and CO's barrier to burning among O on Rh (with 0.44 of a layer, against the measured 0.5), and the mean absolute error was 0.18 eV (20% of the mean size) in rev-vdW-DF2, 0.33 (37%) in r²SCAN+rVV10, 0.18 (21%) in optB88-vdW and 0.27 (30%) in RPBE. These are too few for a pass.", "A lower arrangement may exist. A fragment that is no step's reactant has seldom had such a start.", "Of 161 random states and tops on covered faces, a search twice as long from another seed found one lower by over 0.1 eV for 29 (18%), by 1.12 eV at most, and only a higher one for 25. It found one for 1 of the 2 that had none.", "In 14 random cases with no spin in the narrower cells, VASP's r²SCAN+rVV10 gave the saddles' heights over their two ends within 0.008 eV of this program's on average (1.0% of their mean size), and 0.04 eV at worst."], "outcome": "The top is a saddle that was converged on DFT's forces, with a negative curvature along its mode. DFT relaxations from its two sides gave the structures before and after it. Those could stop at 0.05 eV/Å, so either may be a shelf and no true minimum.", "top_above_the_reactants_eV": {"covered": {"r²SCAN+rVV10": -0.01, "optB88-vdW": 0.03, "RPBE": 0.03}, "clean": {"rev-vdW-DF2": 0.13, "r²SCAN+rVV10": 0.08, "optB88-vdW": 0.14, "RPBE": 0.22}}, "top_above_the_free_molecule_eV": {"covered": {"r²SCAN+rVV10": -4.77, "optB88-vdW": -4.0, "RPBE": -1.88, "signs": "agree"}, "clean": {"rev-vdW-DF2": -4.57, "r²SCAN+rVV10": -5.36, "optB88-vdW": -4.55, "RPBE": -2.63}}, "rise_of_the_top_from_the_clean_face_eV": {"r²SCAN+rVV10": 0.59, "optB88-vdW": 0.56, "RPBE": 0.75, "signs": "agree"}, "entrance": "PET-MAD pressed the molecule through the layer onto the slab and lifted it off in several ways, and DFT relaxed only the highest point of the lowest one or two, with the height of its centre held and springs that keep its bonds from stretching far, which can raise it. A point whose layer then moved by over 0.8 Å is passed over, so the easiest way in may be lower. It lay 4.0 Å from the slab, and at -0.99 eV against the free molecule in rev-vdW-DF2. So no clear barrier over the gas was seen, but the potential may hide one further in.", "rates": {"about": "By transition-state theory, at kT/h over the highest in free energy of the top and the two sides, with no tunnelling, diffusion or count of equivalent paths. Where two fragments meet, a constant is per site, and is to be multiplied by both coverages. The adsorbate's atoms vibrate harmonically on a rigid slab, with imaginary modes and those under 50 cm⁻¹ raised to that, which understates the entropy of what is loosely bound. They leave out the layer's own vibrations and the entropy of its arrangements. The products apart have no energy here, so no rise to them is counted.", "°C": [200, 300, 400], "forward": {"rev-vdW-DF2_zero_point_change_to_the_top_eV": -0.01, "rev-vdW-DF2_prefactor_over_the_top_at_300_°C_per_s": "4.6e+12", "log10_rate_constant_per_s": {"rev-vdW-DF2": [12.4, 12.4, 12.5], "r²SCAN+rVV10": [12.9, 12.9, 12.9], "optB88-vdW": [12.4, 12.5, 12.5], "RPBE": [12.4, 12.5, 12.5], "range": [0.5, 0.5, 0.4], "range_without_RPBE": [0.5, 0.5, 0.4]}}, "from_the_gas": {"about": "Of an ideal gas that is trapped at every collision, and then either leaves or takes this step, on 15 sites a nm². It assumes a free way to where the path begins, which may be a ready hole in the layer, so the real chance may be orders of magnitude lower.", "collisions_per_site_and_s_at_10_Pa": [6300.0, 5700.0, 5300.0], "log10_chance_per_collision_if_the_way_in_is_free": {"rev-vdW-DF2": [0.0, 0.0, 0.0], "r²SCAN+rVV10": [0.0, 0.0, 0.0], "optB88-vdW": [0.0, 0.0, 0.0], "RPBE": [0.0, 0.0, 0.0], "range": [0.0, 0.0, 0.0], "range_without_RPBE": [0.0, 0.0, 0.0]}}}, "in_rev-vdW-DF2": {"apart": {"RuO4*": "Ru to 3 Ru; O to 2 Ru (×2); O to 1 Ru (×2)"}, "along_the_path": {"before": {"eV_against_the_top_on_the_structures_mesh": -0.02, "parting_Ru1–O3_Å": 2.1, "bonded": "Ru to 3 Ru; O to 2 Ru (×2); O to 1 Ru (×2)"}, "top": {"eV_against_the_top_on_the_structures_mesh": 0.0, "parting_Ru1–O3_Å": 2.26, "bonded": "Ru to 3 Ru; O to 2 Ru (×2); O to 1 Ru (×2)"}, "after": {"eV_against_the_top_on_the_structures_mesh": -0.16, "parting_Ru1–O3_Å": 2.92, "bonded": "Ru to 3 Ru; O to 2 Ru; O to 3 Ru; O to 1 Ru (×2)"}}, "at_the_top": {"bonds_to_the_slab_Å": {"Ru1–Ru(s)": [2.48, 2.59, 2.59], "O2–Ru(s)": [2.06, 2.06], "O3–Ru(s)": [2.02, 2.03], "O4–Ru(s)": [2.0], "O5–Ru(s)": [1.98]}, "own_bonds_Å": {"Ru1–O2": 2.08, "Ru1–O3": 2.26, "Ru1–O4": 1.84, "Ru1–O5": 1.83}, "bader_charge_e": -2.18, "bader_charges_e": {"Ru1": 1.18, "O2": -0.88, "O3": -0.89, "O4": -0.81, "O5": -0.79}, "work_function_eV": {"the_layer_alone": 3.56, "with_it": 4.0}, "wavenumbers_cm-1": "22i 124 129 172 195 217 293 362 381 404 438 468 491 651 673", "to_the_nearest_spectators_Å": ["O3–N(l) 2.73", "O2–N(l) 2.78", "O5–N(l) 2.98"], "structure_Å": "Ru1 0.00 0.00 1.87; O2 -2.03 0.31 1.53; O3 -0.90 -2.03 1.41; O4 1.66 -0.79 1.96; O5 0.30 1.81 1.93; Ru(s) 1.61 -0.72 -0.04; Ru(s) 0.17 1.73 -0.05; Ru(s) -1.32 -0.74 -0.09; Ru(s) -2.48 1.59 -0.03; Ru(s) 0.14 -2.98 -0.04; N(l) 0.06 -4.57 1.15; N(l) -3.94 2.29 1.13; N(l) 2.87 3.16 1.26"}}, "notes": ["On the clean face, the saddle's mode hardly changes the reacting Ru–O distance, so it's mainly another motion, such as a turn, a slide or an approach to the slab."], "doubts": ["Some of these results are doubtful; see the notes after them."], "notes_on_the_results": {"doubts": ["In rev-vdW-DF2 4 of 6 starts of RuO4* didn't stay as they were. The lowest of those became RuO3* + O*, 0.19 eV below the given state, which may be short-lived.", "In rev-vdW-DF2 3 of 5 starts of RuO4* on the clean face didn't stay as they were. The lowest of those became RuO2* + 2 O*, 0.89 eV below the given state, which may be short-lived.", "On PET-MAD 25 of 64 starts of RuO4* on the clean face broke up, so it may split as it lands. Its state is only the lowest that stayed whole.", "In RuO4* on the clean face one Ru–O bond is 2.38 Å, against another's 1.83, so that ligand has nearly left.", "In RuO4* on the clean face one Ru–O bond is 2.37 Å, against another's 1.83, so that ligand has nearly left."]}, "run_times": ["a search for a fragment's layers with the learned potential PET-MAD (104 atoms): 1,012 s on 16 vCPUs (AMD EPYC).", "anneals by molecular dynamics, and relaxations with a learned potential, and not DFT (76 atoms): 72 s on one shared H100.", "relaxations with a learned potential, and not DFT (76 atoms): 1 s on one shared H100.", "rev-vdW-DF2 relaxation of a slab in our DFT code, 4 runs (76 atoms): 35 to 54 s each on 16 vCPUs (AMD EPYC).", "rev-vdW-DF2 single point on a slab in our DFT code, with a search for lower electronic states, 3 runs (76 to 81 atoms): 16 to 346 s each on 16 vCPUs (AMD EPYC).", "a search for a fragment's poses with the learned potential PET-MAD (69 atoms): 310 s on 16 vCPUs (AMD EPYC).", "a search for a step's saddles with the learned potential PET-MAD, 2 runs (69 to 81 atoms): 649 to 939 s each on 16 vCPUs (AMD EPYC).", "a search for a fragment's poses among spectators with the learned potential PET-MAD (81 atoms): 391 s on 16 vCPUs (AMD EPYC).", "rev-vdW-DF2 search for a saddle and its ends in our DFT code, with the learned potential PET-MAD choosing the steps, 3 runs (81 atoms): 541 to 1,331 s each on 16 vCPUs (AMD EPYC).", "r²SCAN+rVV10 single point on a slab in our DFT code, with a search for lower electronic states, 2 runs (76 to 81 atoms): 106 to 221 s each on 16 vCPUs (AMD EPYC).", "optB88-vdW single point on a slab in our DFT code, with a search for lower electronic states, 2 runs (76 to 81 atoms): 42 to 72 s each on 16 vCPUs (AMD EPYC).", "RPBE single point on a slab in our DFT code, with a search for lower electronic states, 2 runs (76 to 81 atoms): 30 to 61 s each on 16 vCPUs (AMD EPYC).", "rev-vdW-DF2 force constants of an adsorbate by finite differences in our DFT code (81 atoms): 638 s on 16 vCPUs (AMD EPYC)."]}